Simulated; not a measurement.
{"material": "amorphous C₆₉B₁₆Si₁₅ at 2.917 g/cm³", "nominal_atomic_percent": {"B": 16.0, "C": 69.0, "Si": 15.0}, "how_its_cells_were_made": "Learned potentials (NEPs) cooled 6 melts of about 100 atoms (starting temperature 4300 to 4600 K) at 9.3 to 620 K/ps, at the stated density. Of several coolings of each, the amorphous one of lowest energy was annealed by the learned potential PET-MAD. The amorphous ones were 5 from NEP89 and 1 from the NEP fitted to PBEsol. VASP, in r²SCAN+rVV10 without spin, then relaxed each glass's atoms at 0 K. Springs hindered gas molecules from forming while it was hot, and where there is Si they also hinder any O from bonding to C or H. The density is an input. So fast a quench leaves far more dangling bonds than a real film has, and the composition may really crystallise or unmix.", "cell": "Number 1 of 4. One cell's values scatter about the glass's.", "atoms_in_the_cell": {"B": 16, "C": 69, "Si": 15}, "structure": {"method": "A learned potential's quench, last relaxed in r²SCAN+rVV10 by our DFT code.", "cubic_cell_side_angstrom": 9.322, "positions_angstrom": {"B": [[0.16, 7.33, 6.3], [3.33, 5.78, 6.47], [8.84, 9.02, 0.42], [0.45, 7.38, 1.93], [4.76, 2.27, 8.39], [3.88, 3.57, 3.0], [5.42, 3.85, 7.79], [7.97, 0.88, 4.72], [5.24, 0.9, 6.67], [7.21, 5.24, 1.73], [1.63, 1.48, 6.44], [6.99, 2.87, 1.77], [1.18, 3.92, 8.75], [2.67, 1.71, 1.44], [1.52, 5.85, 7.16], [6.16, 5.15, 5.61]], "C": [[7.81, 5.28, 6.23], [4.91, 5.02, 6.77], [5.96, 6.31, 4.38], [0.34, 1.88, 7.37], [0.51, 0.53, 2.75], [5.11, 1.42, 1.97], [2.08, 0.7, 2.57], [0.51, 3.21, 1.75], [7.27, 2.0, 7.12], [2.17, 1.51, 9.23], [7.26, 1.53, 8.62], [4.44, 0.41, 5.53], [4.38, 8.27, 8.0], [6.09, 4.19, 1.88], [2.77, 6.68, 5.22], [8.13, 6.69, 6.78], [8.81, 0.15, 1.9], [5.78, 1.12, 8.97], [0.84, 2.27, 8.79], [2.15, 4.38, 0.54], [9.23, 2.9, 2.97], [9.23, 2.7, 0.52], [6.85, 8.49, 8.06], [3.38, 5.09, 0.36], [1.96, 9.13, 6.75], [0.4, 7.76, 0.36], [2.62, 6.7, 7.86], [6.93, 7.6, 6.83], [7.59, 8.71, 2.61], [0.63, 2.89, 4.34], [8.52, 7.44, 2.98], [0.44, 4.89, 7.86], [2.68, 8.54, 1.93], [1.58, 4.08, 4.42], [7.86, 2.69, 3.04], [8.68, 3.24, 5.17], [6.98, 9.3, 3.89], [7.49, 5.81, 0.33], [5.0, 4.69, 2.65], [4.04, 2.44, 1.74], [3.51, 6.24, 8.93], [5.52, 9.31, 7.94], [4.22, 2.9, 4.46], [3.21, 2.08, 8.22], [8.58, 2.9, 6.74], [2.83, 8.27, 7.83], [1.27, 1.5, 4.79], [1.84, 7.45, 2.67], [0.73, 5.18, 4.92], [5.85, 2.42, 6.82], [2.5, 0.9, 4.04], [0.2, 0.58, 4.22], [1.26, 6.39, 5.51], [2.39, 4.34, 3.09], [2.75, 2.46, 6.97], [7.52, 2.55, 4.43], [5.77, 0.65, 1.05], [8.44, 4.32, 7.31], [4.84, 6.12, 3.17], [8.91, 0.43, 7.23], [0.56, 8.69, 6.78], [1.72, 3.97, 1.8], [7.88, 0.91, 6.29], [6.36, 8.6, 1.55], [3.89, 1.41, 4.47], [8.02, 0.18, 8.49], [4.66, 7.11, 8.94], [8.64, 4.83, 5.02], [7.76, 2.63, 0.33]], "Si": [[2.94, 8.65, 5.26], [7.17, 4.26, 8.66], [7.68, 5.89, 3.55], [3.11, 3.8, 5.77], [5.9, 3.24, 5.13], [5.25, 6.75, 7.1], [2.05, 8.83, 0.13], [8.93, 6.45, 8.62], [6.26, 8.07, 5.08], [4.63, 7.97, 2.36], [6.41, 7.35, 0.19], [5.21, 0.5, 3.55], [0.54, 8.04, 4.15], [2.93, 6.12, 3.45], [4.65, 3.79, 0.6]]}}, "density": {"method": "It's an input.", "g_per_cm3": 2.92}, "pressure": {"method": "The static pressure at that density, in r²SCAN+rVV10 by our DFT code.", "known_error": "It was within 1.5 GPa of VASP's in 19 films. It depends on the quench, and isn't a prediction of a deposited film's stress.", "gpa": -1.1}, "thermal_conductivity": {"method": "Calculated by the harmonic theory of Allen and Feldman, in r²SCAN+rVV10 without spin, by our plane-wave PAW DFT code. That relaxed the cell's atoms again at its volume, to 0.003 eV/Å, and found its force constants by perturbation theory, at 500 eV and the k-point (¼, ¼, ¼). They were interpolated to 4×4×4 wavevectors. The long-ranged forces of the Born charges are left out in this cell, where the filled and empty levels at that k-point, which may be a defect's, lie within 0.5 eV, and the levels there are smeared by 0.05 eV. A mode's diffusivity sums its couplings to the others by the heat flux, and we gave that sum's delta function a Gaussian's standard deviation of 2.3 meV, which is four spacings of the lower half of the modes. The modes have Bose–Einstein statistics, and the structure is frozen at every temperature. Anharmonicity, the long free paths of sound waves, any electrons' heat and a film's interfaces are left out.", "known_error": "It failed its check, and can read far too low. For 17 films of silicon nitride, silicon and carbon at room temperature, it gave a median 0.7 of the measured value, and 0.4 to 1.0 for eight in ten. It told them apart no better than one constant does. Hydrogenated silicon came out at a third of the measured value, and a bulk diamond-like carbon at under a tenth. Three carbon films read 0.8 to 1.5 at room temperature, and 0.4 to 0.9 at 100 K.", "cautions": ["Some of these results are doubtful; see the notes after them."], "at_300_k_w_per_m_k": 1.51, "along_x_y_and_z_at_300_k_w_per_m_k": [1.54, 1.4, 1.6], "by_temperature_w_per_m_k": {"100 K": 0.43, "150 K": 0.764, "200 K": 1.07, "250 K": 1.31, "300 K": 1.51, "400 K": 1.79, "500 K": 1.95, "600 K": 2.06}, "notes_on_the_results": {"cautions": ["In this cell, halving or doubling the Gaussian changes the value at 100 K by 29%."]}}, "notes_on_the_results": {"remarks": ["A later test found crystallites, stacked sheets or a large hole in 2 of the relaxed cells, which are left out."]}, "run_times": ["r²SCAN+rVV10 relaxation, perturbation theory and Allen–Feldman sums in our DFT code (100 atoms): 340 s on 16 vCPUs (AMD EPYC)."]}